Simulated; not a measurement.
{"formula": "BaScGe", "space_group": "P4/nmm", "property": "relaxed structure and formation energy", "method": {"name": "r²SCAN+rVV10", "program": "dft"}, "notes": ["A learned potential took the relaxation's first steps, and DFT finished it. No distortion of lower symmetry was looked for, except any that an order of spins or orbitals brings, so the crystal may be unstable against one.", "The hull is built from a list of measured and predicted phases of these elements, in the same method. Most of those were relaxed by a learned potential and then loosely by DFT, which in a few left the potential's cell as it was.", "In our tests the cohesive energies of 22 transition metals missed by 0.4 eV per atom on average, and a compound carries its elements' errors in proportion.", "The states at the Fermi level are averaged over about 0.1 eV.", "Our list of phases has no other structure of this formula, so none was compared.", "r²SCAN+rVV10 can give a metal moments that are too large, or that the real one lacks, and can choose the wrong order."], "caution": "Some of these results are doubtful; see the notes after them.", "structure": {"origin_choice": 2, "cell": {"a": 4.812, "c": 7.569}, "sites": [["Ba", "2c", 0.25, 0.25, 0.3589], ["Sc", "2a", 0.75, 0.25, 0], ["Ge", "2c", 0.25, 0.25, 0.8145]], "relaxed_in": "r²SCAN+rVV10", "before_relaxation": {"source": "a calculated one from the Alexandria database", "space_group": "P4/nmm", "origin_choice": 2, "cell": {"a": 4.61, "c": 9.784}, "sites": [["Ba", "2c", 0.25, 0.25, 0.3099], ["Sc", "2a", 0.75, 0.25, 0], ["Ge", "2c", 0.25, 0.25, 0.8374]]}}, "values": {"formation_energy_eV_per_atom": -0.725, "energy_above_hull_meV_per_atom": 42, "cohesive_energy_eV_per_atom": 4.22, "band_gap_eV": 0.0, "states_at_fermi_level_per_eV_per_atom": 0.4, "unenhanced_sommerfeld_coefficient_mJ_per_K2_per_mol_of_atoms": 0.93, "density_g_per_cm3": 4.83, "volume_Å3_per_atom": 29.21, "magnetic_order": "ferromagnetic", "kind_of_order_is_decided_in_this_method": true, "net_moment_μB_per_formula_unit": 0.82, "dimensions_of_bonding": 3, "is_polar": false, "nearest_neighbours_Å": {"Sc–Ge": 2.79, "Ba–Ge": 3.45}, "neighbours": {"Ba": "5 Ge (1 at 3.45 and 4 at 3.65 Å), 4 Sc at 3.63 Å and 4 Ba at 4.02 Å [1 more Ge at 4.12 Å]", "Sc": "4 Ge at 2.79 Å, 4 Sc at 3.40 Å and 4 Ba at 3.63 Å", "Ge": "4 Sc at 2.79 Å and 5 Ba (1 at 3.45 and 4 at 3.65 Å) [1 more Ba at 4.12 Å]"}, "lowest_mixture_of_other_formulas": [{"formula": "Sc5Ge3", "space_group": "P6_3/mcm", "share_of_atoms": 0.533, "formation_energy_eV_per_atom": -0.94, "structure_is_from": "the Materials Project"}, {"formula": "Ba2Ge", "space_group": "Pnma", "share_of_atoms": 0.4, "formation_energy_eV_per_atom": -0.662, "structure_is_from": "the Materials Project"}, {"formula": "Ba", "share_of_atoms": 0.067}], "energy_above_that_mixture_meV_per_atom": 42}, "notes_on_the_results": {"notes": ["The crystal's relaxation moved far from the starting structure.", "The crystal's strongest bonds, judged by their lengths, formed layers before its relaxation, and now form a three-dimensional network. A bond that joins them, Ba–Ge, has shortened from 5.16 to 3.45 Å.", "The formation energy is relative to bcc Ba, hcp Sc (ferromagnetic in r²SCAN+rVV10, unlike the real metal; the moments lower that metal by about 40 meV per Sc atom) and diamond Ge."], "on_the_method": {"known_error": "On compounds with a large volume per atom in our tests, it missed measured formation enthalpies by 0.06 eV per atom and volumes by 1.7% on average. Its competing phases and elements may have used any of our builds. Put on one zero, their energies agreed within 0.13 meV per atom in nine of ten, but about one magnetic run in fifty ended in another state."}}, "run_times": {"relaxation_and_ground_state": ["The learned potential PET-MAD, first guess at the structure, which DFT may not use (6 atoms): 17 s on 4 vCPUs (AMD EPYC).", "r²SCAN+rVV10 single point, 17 runs: from 9 s (6 atoms, 192 k-points, light settings) to 51 s (6 atoms, 500 k-points, spin-polarised) on 4 vCPUs (Intel Xeon), summing to 6.6 min.", "r²SCAN+rVV10 single point, 15 runs (spin-polarised): from 5 s (12 atoms, 98 k-points, light settings) to 36 s (24 atoms, 64 k-points, light settings) on 16 vCPUs, summing to 3.5 min.", "r²SCAN+rVV10 relaxation, 10 runs (spin-polarised): from 6 s (6 atoms, 192 k-points, 2 steps) to 6.0 min (24 atoms, 128 k-points, 17 steps) on 16 vCPUs, summing to 11 min.", "r²SCAN+rVV10 single point, 2 runs (6 atoms, 192 k-points, spin-polarised, light settings): 94 s to 2.6 min each on 4 vCPUs (Intel Xeon).", "r²SCAN+rVV10 single point with band energies (6 atoms, 500 k-points, bands at 144 k-points, spin-polarised): 11 s on 16 vCPUs (AMD EPYC).", "Together these used 4.6 vCPU-hours."]}}